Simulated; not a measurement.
{"fragment": "Ni(CH2CHCH2)2", "formula": "NiC6H10", "covered_by": "Si*, 18 in the cell, or 15.6 a nm²", "face": "NiSi₂(111)", "about": "Part of a network of reactions for the thermal atomic layer deposition of NiSi2 on itself. The slab was cut from the crystal at rev-vdW-DF2's lattice (a = 5.437 Å), and is 10.9 Å thick, with its lowest 50% of atoms held and Si outermost. In rev-vdW-DF2 it had the lowest surface energy of 18 endings of 9 low-index faces that aren't polar, each in its smallest cell, at chemical potentials midway between those of the film's equilibria with its two neighbouring solids. In rev-vdW-DF2's tests of this slab with Cl, CO and an adatom, a finer k-mesh than the energies' moved an energy of adsorption by up to 0.02 eV (2.5%), a wider cell (where the site was the same) by 0.009 eV (1.1%), and more held layers by 0.01 eV (1.2%), where the percentages are of those energies' mean size.", "method": "Plane-wave PAW DFT in our DFT code. rev-vdW-DF2 made the structures and vibrations, from starts that learned potentials proposed, and r²SCAN+rVV10, optB88-vdW and RPBE are single points on those structures. optB88-vdW is close kin to rev-vdW-DF2, so their agreement shows little. RPBE has no dispersion, so it binds large fragments too weakly, to the slab and to each other. A star marks what is adsorbed. Energies are electronic, with no zero-point energy unless they say so. PET-MAD ran with D3 dispersion. The slab is Ni36Si72, with its lowest 54 atoms held, in a cell of 1.15 nm² by 30 Å, with a dipole correction. Its k-mesh is 2×2 shifted for structures and 3×3 shifted for energies, which are extrapolated from a Gaussian smearing of 0.2 eV. Each energy had a search for lower electronic states. rev-vdW-DF2's also tested for a magnet, and the other methods have spin only where it found one. In a bond or a structure the slab's atoms are marked (s) and the layer's (l), and z is from the slab's highest atom under the layer alone. Atoms count as bonded within 1.22 times the sum of their covalent radii plus 0.1 Å, and hollows of different stacking aren't told apart. Wavenumbers are with the slab held still, so by the reduced mass the stretch of a bond to one of its atoms is too low, by up to about half where that atom is much the lighter. The layer is held still too, so the stretch of a heavy atom's bond to one of its light atoms can be several times too low. The layer serves as the surface. Its atoms stay near their places in the lowest arrangement found in which all touch the slab, and none of the slab's moves by over about 1.8 Å. Each energy is taken against that layer alone. Whatever the equation names is added to the whole layer. Whether such a layer would form, or last at a process's temperature, isn't tested here.", "the_layer_alone_in_rev-vdW-DF2": {"copies_by_their_bonds": {"Si to 1 Ni and 3 Si": 9, "Si to 1 Si": 9}, "contacts_of_bonding_length_between_copies": {"Si–Si": 27}}, "known_errors": ["Against 9 binding energies of H, O and small molecules on Ru, Rh and Ir, derived from measurements, the mean absolute error was 0.33 eV (29% of the mean size) in rev-vdW-DF2, 0.49 (43%) in r²SCAN+rVV10, 0.33 (29%) in optB88-vdW and 0.29 (25%) in RPBE. In rev-vdW-DF2, all of them were too strong. RPBE's error is mostly that of NH₃ and two alkanes, which it binds too weakly or not at all. In rev-vdW-DF2, 7 differences between them of over 0.2 eV (0.61 on average) were 25% off, and 100% had the right sign. So rev-vdW-DF2 missed our pass mark (0.2 eV and 25%, with differences under 50% off and 85% right in sign). Trends between faces are barely tested. No measured case had a halogen, a precursor or a large ligand, or was on Mo or a compound.", "In all 26 whole reactions that were checked against tabulated enthalpies (of metal halides, carbonyls and RuO₄), all four methods put the way from the gaseous precursor to the film too far uphill, by a mean 1.6 to 1.9 eV a molecule (47% to 57% of the mean size). Their spread doesn't show this error, and how it's shared among the steps is unknown.", "That check is of clean faces. Among spectators only two values were checked, water's binding among O on Ru and CO's barrier to burning among O on Rh (with 0.44 of a layer, against the measured 0.5), and the mean absolute error was 0.18 eV (20% of the mean size) in rev-vdW-DF2, 0.33 (37%) in r²SCAN+rVV10, 0.18 (21%) in optB88-vdW and 0.27 (30%) in RPBE. These are too few for a pass.", "A lower arrangement may exist. A fragment that is no step's reactant has seldom had such a start.", "Of 161 random states and tops on covered faces, a search twice as long from another seed found one lower by over 0.1 eV for 29 (18%), by 1.12 eV at most, and only a higher one for 25. It found one for 1 of the 2 that had none.", "In 14 random cases with no spin in the narrower cells, VASP's r²SCAN+rVV10 gave the saddles' heights over their two ends within 0.008 eV of this program's on average (1.0% of their mean size), and 0.04 eV at worst."], "search": "The learned potential PET-MAD relaxed 112 starts, and then 96 changes to the lowest. The starts brought the free molecule down onto the layer, and as that could bond its centre to the surface, 72 more were docked. Another learned potential relaxed the lowest again, with more starts. DFT relaxed 4 of the proposed structures.", "reaction": "Ni(CH2CHCH2)2(g) → Ni(CH2CHCH2)2*", "its_energy_eV": {"covered": {"rev-vdW-DF2": -1.97, "r²SCAN+rVV10": -2.05, "optB88-vdW": -2.09, "RPBE": -0.54, "range": "1.55 eV, 93% of their mean size (0.12 eV without RPBE)", "signs": "agree"}, "clean": {"rev-vdW-DF2": -2.9, "r²SCAN+rVV10": -3.17, "optB88-vdW": -2.99, "RPBE": -1.52}}, "rise_from_the_clean_face_eV": {"rev-vdW-DF2": 0.92, "r²SCAN+rVV10": 1.13, "optB88-vdW": 0.9, "RPBE": 0.98, "range": "0.23 eV, 23% of their mean size (0.23 eV without RPBE)", "signs": "agree"}, "in_rev-vdW-DF2": {"bonded": "Ni to 3 Si; C to 1 Si (×2)", "bonded_on_the_clean_face": "Ni to 1 Ni and 2 Si; C to 1 Si (×2)", "bonds_to_the_slab_Å": {"Ni1–Si(l)": [2.25, 2.32, 2.44], "C2–Si(l)": [1.93], "C10–Si(l)": [1.93]}, "own_bonds_Å": {"Ni1–C5": 2.22, "C2–C5": 1.49, "Ni1–C7": 2.11, "C5–C7": 1.39, "Ni1–C13": 2.15, "C10–C13": 1.51, "Ni1–C15": 2.17, "C13–C15": 1.38}, "bader_charge_e": -1.34, "bader_charges_e": {"Ni1": 0.04, "C2": -0.6, "C5": -0.08, "C7": -0.12, "C10": -0.61, "C13": -0.09, "C15": -0.13}, "work_function_eV": {"the_layer_alone": 4.77, "with_it": 4.03}, "structure_Å": "Ni1 0.00 0.00 4.03; C2 2.80 -1.60 4.31; H3 2.99 -2.65 4.56; H4 3.72 -1.04 4.54; C5 1.64 -1.06 5.08; H6 1.01 -1.82 5.56; C7 1.53 0.26 5.46; H8 2.31 0.97 5.17; H9 0.92 0.56 6.32; C10 -2.12 -1.79 4.81; H11 -1.81 -2.77 5.21; H12 -3.23 -1.73 4.86; C13 -1.43 -0.65 5.50; H14 -0.81 -0.90 6.37; C15 -1.67 0.68 5.24; H16 -2.49 0.99 4.59; H17 -1.27 1.47 5.89; Si(l) 0.48 -0.58 1.91; Si(l) 0.56 1.76 2.63; Si(l) -1.52 -1.60 2.99; Si(l) 2.59 -1.53 2.39"}, "run_times": ["a search for a fragment's layers with the learned potential PET-MAD (129 atoms): 3,088 s on 16 vCPUs (AMD EPYC).", "anneals by molecular dynamics, and relaxations with a learned potential, and not DFT (126 atoms): 99 s on one shared H100.", "relaxations with a learned potential, and not DFT, 2 runs (126 to 143 atoms): 1 to 19 s each on one shared H100.", "rev-vdW-DF2 relaxation of a slab in our DFT code, 6 runs (126 to 143 atoms): 89 to 322 s each on 16 vCPUs (AMD EPYC, Intel Xeon).", "rev-vdW-DF2 single point on a slab in our DFT code, with a search for lower electronic states, 4 runs (126 to 143 atoms): 62 to 815 s each on 16 vCPUs (AMD EPYC, Intel Xeon).", "a search for a fragment's poses with the learned potential PET-MAD (143 atoms): 1,849 s on 16 vCPUs (AMD EPYC).", "r²SCAN+rVV10 single point on a slab in our DFT code, with a search for lower electronic states, 2 runs (126 to 143 atoms): 222 to 443 s each on 16 vCPUs (AMD EPYC, Intel Xeon).", "optB88-vdW single point on a slab in our DFT code, with a search for lower electronic states, 2 runs (126 to 143 atoms): 143 to 223 s each on 16 vCPUs (Intel Xeon).", "RPBE single point on a slab in our DFT code, with a search for lower electronic states, 2 runs (126 to 143 atoms): 53 to 56 s each on 16 vCPUs (AMD EPYC).", "rev-vdW-DF2 force constants of an adsorbate by finite differences in our DFT code, 3 runs (143 atoms): 757 to 1,916 s each on 16 vCPUs (AMD EPYC, Intel Xeon)."]}